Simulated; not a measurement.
{"formula": "EuPd3", "space_group": "Pm-3m", "property": "plasma frequency and Fermi velocity", "method": {"name": "r²SCAN", "program": "The DFT code and BoltzTraP2 26.3.1", "known_error": "In our tests on 28 metals, its plasma frequencies missed the measured ones by 13% in the median and were mostly too high, most of all in the magnets Fe and FeSn, at 1.7 and 2.6 times the measured."}, "notes": ["BoltzTraP2 interpolated the bands from 354 irreducible k-points. The sums over the Fermi surface are at 300 K, without spin–orbit coupling. The plasma frequency is Drude's, unscreened. All electrons are taken to have one mean free path λ, which isn't calculated. Correlations that make electrons heavier are left out.", "These are the figures of the magnetic order that is given, and can change much with that order.", "The remaining notes are on the crystal's structure and ground state.", "A real form can lie above another if it is made at high pressure or temperature. DFT can also misrank two forms, as r²SCAN puts rutile above anatase, and hcp Co above bcc.", "r²SCAN puts Eu's filled 4f levels too high, which narrows the gap of a compound of divalent Eu or closes it, and its volume can be 5% too small. It also binds trivalent Eu too weakly, by about 0.6 eV for each Eu atom beyond its usual error, in our test against measurement.", "r²SCAN can choose the wrong magnetic order in a metal."], "values": {"plasma_frequency_eV": 2.83, "rms_fermi_velocity_1e5_m_per_s": 1.7, "resistivity_times_mean_free_path_1e-16_ohm_m2": 15.0}, "structure": {"cell": {"a": 4.153}, "sites": [["Eu", "1a", 0, 0, 0], ["Pd", "3c", 0, 0.5, 0.5]], "relaxed_in": "r²SCAN", "starting_structure": "a calculated one from the Materials Project"}, "ground_state": {"method": "r²SCAN", "program": "dft", "energy_above_hull_meV_per_atom": 42, "magnetic_order": "antiferromagnetic"}, "notes_on_the_results": {"notes": ["On their own k-mesh, these sums have 1.89 states per eV and atom at the Fermi level.", "The remaining notes are on the crystal's structure and ground state.", "The crystal lies 42 meV per atom above another structure of this formula, one built by analogy with a form of PrNi₃, in space group R-3m."]}, "run_times": {"this_property": ["r²SCAN single point with band energies, 5 runs (8 atoms, 1,728 k-points, spin-polarised): from 41 s (bands at 65 k-points) to 67 s (bands at 354 k-points) on 16 vCPUs (AMD EPYC), summing to 4.4 min.", "BoltzTraP2, band interpolation and Boltzmann transport, 3 runs (8 atoms, 20 bands): from 16 s (65 irreducible k-points) to 31 s (354 irreducible k-points) on 4 vCPUs (AMD EPYC), summing to 73 s.", "Together these used 76 vCPU-minutes."]}}